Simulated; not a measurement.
{"formula": "Hf2Rh4Pd2B", "space_group": "I4/mmm", "property": "electric field gradients and quadrupole couplings", "method": {"name": "r²SCAN", "program": "our DFT code", "known_error": "In our tests on 74 crystals, 83 quadrupole couplings of various elements lay typically 10% from the measured ones, and within 25% four times in five, though small ones can be far off."}, "notes": ["The gradients are for atoms at rest. Vzz is the tensor's principal value of largest size. A coupling is the size of eQVzz/h, for the isotope's tabulated quadrupole moment Q (Stone, IAEA, INDC(NDS)-0833, 2021).", "Spin–orbit coupling is left out, which can move the gradients at and beside Hf. In our tests it moved some heavy elements' by next to nothing, and Bi's in Bi₂Se₃ by over half.", "The gradient at Pd is what is left of large parts that cancel. In our repeats of gradients over 0.3 × 10²¹ V/m² that passed our other checks, our DFT code's and VASP's sizes differed by over a quarter at 3 of 36 sites of Pd and 12 of 55 of Pt."], "caution": "Some of these results are doubtful; see the notes after them.", "structure": {"cell": {"a": 5.716, "c": 7.94}, "sites": [["Hf", "4d", 0, 0.5, 0.25], ["Pd", "4e", 0, 0, 0.261], ["Rh", "8h", 0.2537, 0.2537, 0], ["B", "2a", 0, 0, 0]], "relaxed_in": "r²SCAN", "starting_structure": "a guess, made by putting other elements into a known structure and scaling its cell"}, "values": {"sites": {"Hf": {"Vzz_1e21_V_per_m2": -3.1, "asymmetry": 0.0, "isotope": "177Hf", "quadrupole_coupling_size_MHz": 252, "highest_NQR_line_MHz": 54.0}, "Pd": {"Vzz_1e21_V_per_m2": -3.58, "asymmetry": 0.0, "isotope": "105Pd", "quadrupole_coupling_size_MHz": 57.2, "highest_NQR_line_MHz": 17.2}, "Rh": {"Vzz_1e21_V_per_m2": -3.9, "asymmetry": 0.36}, "B": {"Vzz_1e21_V_per_m2": 0.58, "asymmetry": 0.0, "Vzz_axis": "along c (towards a neighbouring Pd)", "isotope": "11B", "quadrupole_coupling_size_MHz": 0.565, "highest_NQR_line_MHz": 0.283}}}, "ground_state": {"method": "r²SCAN", "program": "our DFT code", "energy_above_hull_meV_per_atom": 12, "magnetic_order": "none"}, "notes_on_the_results": {"notes": ["By Löwdin's projections, B's p orbital along the axis of Vzz holds 0.83 electrons, and the two across it 0.86 each on average. These counts move charge from anions to cations, so they compare only between sites with like neighbours, and to about 0.03 electron. In our tests an imbalance of under 0.2 electron followed the gradient poorly.", "At Hf, Pd and Rh, a coarser mesh of k-points may change the gradient by up to a quarter, or by 0.04 × 10²¹ V/m² where it is small."]}, "run_times": {"this_property": ["Our DFT code, r²SCAN single point with electric field gradients (9 atoms, 15×15×15 k-mesh): 18 s on 16 vCPUs (AMD EPYC).", "Our DFT code, r²SCAN single point with electric field gradients (9 atoms, 11×11×11 k-mesh): 24 s on 4 vCPUs (AMD EPYC).", "Our DFT code, r²SCAN single point (9 atoms, 9×9×9 k-mesh): 21 s on 4 vCPUs (AMD EPYC).", "Together these used 7.8 vCPU-minutes."]}}